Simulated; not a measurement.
{"formula": "K5Ti3F14", "space_group": "P4/mnc", "property": "electric field gradients and quadrupole couplings", "method": {"name": "r²SCAN+U (U = 1.4 eV on Ti)", "program": "dft", "known_error": "In our tests on 74 crystals, none a known magnet or with a U, 83 quadrupole couplings lay typically 10% from the measured ones, but small ones can be far off, and in four salts with nearly degenerate d orbitals Fe's Mössbauer splittings were mostly 1.6 to 3 times too large."}, "notes": ["The gradients are for atoms at rest. Vzz is the tensor's principal value of largest size. A coupling is the size of eQVzz/h, for the isotope's tabulated quadrupole moment Q (Stone, IAEA, INDC(NDS)-0833, 2021). A site's number counts its element's sites in the structure's order.", "The gradients are those of the magnetic state, whose order, uneven filling of the orbitals or slight distortion can give a site a gradient or an asymmetry that the structure's symmetry forbids. Where it makes a site's atoms differ, the largest is given. An NQR line leaves out the hyperfine field of that order, which would split it.", "The remaining notes are on the crystal's structure and ground state.", "In our tests on five chlorides and bromides, the gap in r²SCAN with a U was up to 1.5 eV too narrow. We have tested no fluoride, whose gap may be several eV too narrow.", "r²SCAN+U can choose the wrong magnetic order, or give one to a crystal that really has none.", "A U can give moments to a compound with one d electron that really has none, as it does the metal SrVO₃, and VO₂, whose ions really pair."], "caution": "Some of these results are doubtful; see the notes after them.", "structure": {"cell": {"a": 7.744, "c": 11.601}, "sites": [["K", "2a", 0, 0, 0], ["K", "8g", 0.2143, 0.7143, 0.25], ["Ti", "2b", 0, 0, 0.5], ["Ti", "4c", 0, 0.5, 0], ["F", "4e", 0, 0, 0.3336], ["F", "8h", 0.2514, 0.576, 0], ["F", "16i", 0.0458, 0.3206, 0.1147]], "relaxed_in": "r²SCAN+U (U = 1.4 eV on Ti)", "starting_structure": "a calculated one from the Materials Project"}, "values": {"sites": {"K1": {"Vzz_1e21_V_per_m2": 1.82, "asymmetry": 0.0, "isotope": "39K", "quadrupole_coupling_size_MHz": 2.65, "highest_NQR_line_MHz": 1.33}, "K2": {"Vzz_1e21_V_per_m2": 3.0, "asymmetry": 0.41, "isotope": "39K", "quadrupole_coupling_size_MHz": 4.38, "highest_NQR_line_MHz": 2.25}, "Ti1": {"Vzz_1e21_V_per_m2": 5.31, "asymmetry": 0.0, "Vzz_axis": "along c (towards a neighbouring F)", "isotope": "49Ti", "quadrupole_coupling_size_MHz": 31.7, "highest_NQR_line_MHz": 6.8}, "Ti2": {"Vzz_1e21_V_per_m2": 6.68, "asymmetry": 0.82, "Vzz_axis": "at right angles to c", "isotope": "49Ti", "quadrupole_coupling_size_MHz": 39.9, "highest_NQR_line_MHz": 7.95}, "F1": {"Vzz_1e21_V_per_m2": 3.27, "asymmetry": 0.0}, "F2": {"Vzz_1e21_V_per_m2": 7.03, "asymmetry": 0.03}, "F3": {"Vzz_1e21_V_per_m2": 4.09, "asymmetry": 0.35}}}, "ground_state": {"method": "r²SCAN+U", "program": "dft", "energy_above_hull_meV_per_atom": 0, "magnetic_order": "ferromagnetic", "kind_of_order_is_decided_in_this_method": false}, "notes_on_the_results": {"notes": ["Where the asymmetry is near 1, Vzz's sign and axis say little.", "The remaining notes are on the crystal's structure and ground state.", "The magnetic order is undecided, since the lowest states are too close to rank with confidence.", "The electrons with a U may settle in several states, and this is the lowest that a search found in this cell."]}, "run_times": {"this_property": ["r²SCAN+U single point with electric field gradients (44 atoms, 64 k-points, spin-polarised): 45 s on 16 vCPUs (AMD EPYC)."]}}